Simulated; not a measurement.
{"material": "amorphous Al₀.₈Er₀.₂O₁.₅ on Si", "family": "amorphous insulators on silicon, germanium and other cubic channels", "design": {"channel": "Si", "host": "Al", "guest": "Er", "share": 0.2, "nitrogen": 0}, "what": "one periodic stack of amorphous Al₀.₈Er₀.₂O₁.₅ and Si(001), with two interfaces", "formula": "Al40Er10O91Si88", "method": "A stack is periodic, with two abrupt interfaces on Si(001), and has no native oxide, interlayer, hydrogen or fixed charge. The insulator has just enough extra anions to take the electrons of the faces' cut bonds. The insulator was melted and quenched between the faces by the learned potential PET-MAD, with every mass set to 25 u, under restraints that keep the channel whole, its back bonds free of anions, the anions apart and the film unpolarised. Then r²SCAN relaxed it for up to about eight steps at one k-point, with the channel's inner planes held, and lined up the two sides by the potentials at their atoms. The insulator's edges are medians over 6 cells of the glass alone, which PET-MAD quenched and r²SCAN relaxed. They are from PBE0 with 1/ε∞ of exact exchange, in one snapshot of PET-MAD's zero-point and 300 K vibrations. The channel's edges are HSE06's at r²SCAN's lattice, with the valence edge raised as spin–orbit coupling raises r²SCAN's. The code is our DFT code, but for the channel's lattice and spin–orbit shift and the glass's ε∞, which are VASP's.", "check_against_measurements": {"summary": "This method failed its check, against internal photoemission from one group on 12 channels and photoemission from seven groups on silicon. Between channels, a change in the insulator's conduction edge over the channel's valence edge was 0.68 eV off (root mean square), where 0.5 was allowed and predicting no change gives 0.70. A change of insulator was 0.69 eV off for electrons, against 0.64, and 0.87 for holes, against 0.92. Without silica, both were about twice as far off as predicting no change. Against internal photoemission, the conduction edges of insulators other than silica lay 0.5 eV too low on silicon, on average, and 0.5 eV too high on germanium. Barriers for holes were 0.7 eV too high on average, and Al₂O₃'s and HfO₂'s on silicon 0.9 to 2.3 eV too high. Nine of the alloy channels weren't compared, SiGe among them. The channel's gap, which the barrier for electrons subtracts, is unchecked, as are the density, the permittivity and the bonds.", "properties": {}}, "known_limit": "Where our DFT code holds a lanthanide's 4f shell in the core, it uses pslibrary's PAW files with an added f projector. That projector was set by agreement with VASP, so a repeat in VASP isn't wholly independent.", "caveats": ["The potential feels no long-range field, and it sets where the ions near the interface end up, and so the interface's dipole. Melting eight pairs again in r²SCAN moved their mean barriers by up to 0.7 eV, and the standard errors leave that out.", "A stack has a gap if r²SCAN gives it over 0.3 eV at its one k-point. The others are averaged in, and the mean is unsound if they are the majority.", "The learned potential treated Er as Y. DFT has Er with its 4f shell in the core, so the edges leave out any 4f levels.", "By our own rule, a cell is partly crystallised if its cations' strongest Bragg peak is over half a perfect crystal's. Glassy ones have 0.15 to 0.4 of it, and some lie between.", "The hybrid's gaps of these glasses can miss those of real films by about 2 eV either way. Silica's is 9.9 eV against a measured 8.9 (Afanas'ev and Stesmans, 2000)."], "why_null": "On silicon, melts by this potential put the conduction edges of Al₂O₃, AlN and ZrO₂ 0.9 to 1.7 eV below those from internal photoemission, so such melts' barriers are left null where the cations are mostly Al or mostly Zr.", "against_photoemission": "This very pair wasn't compared. In the check's Al₂O₃ on Si, the insulator's conduction edge over the channel's valence edge is 1.37 eV below the median of 4 series of measurements (whose values span 0.6 eV), and the barrier for holes is 1.87 eV above the median of 6 series of measurements (whose values span 1.0 eV). This design may miss by another amount.", "this_stack": {"electron_barrier_ev": null, "hole_barrier_ev": null, "r2scan_gap_at_one_k_point_ev": 1.212}, "mean_of_all_stacks": {"electron_barrier_ev": null, "hole_barrier_ev": null, "percent_with_a_gap": 100.0}, "partly_crystallised": false, "strongest_bragg_peak_of_the_cations": 0.203, "mean_atom_of_the_channel_faces": {"bonds_to_insulator_anions": 2.0, "bonds_to_insulator_cations": 0.062, "bonds_along_the_face": 0.0, "share_with_under_four_bonds": 0.0}, "largest_force_left_ev_angstrom": 0.062, "quench_ps": 14.1, "structure_from_learned_potential": {"lattice_angstrom": [[10.88, 0.0, 0.0], [0.0, 10.88, 0.0], [0.0, 0.0, 31.396]], "sites_fractional": [["Si", 0.977, 0.9679, 0.4287], ["Si", 0.2674, 0.2637, 0.43], ["Si", 0.0292, 0.5226, 0.4343], ["Si", 0.2269, 0.7355, 0.4339], ["Si", 0.518, 0.036, 0.4365], ["Si", 0.7303, 0.2408, 0.4379], ["Si", 0.4758, 0.4671, 0.4339], ["Si", 0.7497, 0.773, 0.4309], ["Si", 0.1267, 0.3785, 0.3896], ["Si", 0.3794, 0.1286, 0.3878], ["Si", 0.1216, 0.867, 0.3866], ["Si", 0.3746, 0.6241, 0.3934], ["Si", 0.6238, 0.3715, 0.3903], ["Si", 0.8736, 0.13, 0.394], ["Si", 0.617, 0.8881, 0.3899], ["Si", 0.8725, 0.6253, 0.3936], ["Si", 0.9991, 0.2506, 0.3482], ["Si", 0.2506, 0.9997, 0.3468], ["Si", 0.994, 0.7436, 0.3456], ["Si", 0.2525, 0.5029, 0.3467], ["Si", 0.5026, 0.2511, 0.3449], ["Si", 0.7519, 0.0043, 0.3473], ["Si", 0.4977, 0.751, 0.3484], ["Si", 0.7498, 0.5001, 0.3484], ["Si", 0.125, 0.125, 0.3032], ["Si", 0.375, 0.375, 0.3032], ["Si", 0.125, 0.625, 0.3032], ["Si", 0.375, 0.875, 0.3032], ["Si", 0.625, 0.125, 0.3032], ["Si", 0.875, 0.375, 0.3032], ["Si", 0.625, 0.625, 0.3032], ["Si", 0.875, 0.875, 0.3032], ["Si", 0.0, 0.0, 0.2599], ["Si", 0.25, 0.25, 0.2599], ["Si", 0.0, 0.5, 0.2599], ["Si", 0.25, 0.75, 0.2599], ["Si", 0.5, 0.0, 0.2599], ["Si", 0.75, 0.25, 0.2599], ["Si", 0.5, 0.5, 0.2599], ["Si", 0.75, 0.75, 0.2599], ["Si", 0.125, 0.375, 0.2166], ["Si", 0.375, 0.125, 0.2166], ["Si", 0.125, 0.875, 0.2166], ["Si", 0.375, 0.625, 0.2166], ["Si", 0.625, 0.375, 0.2166], ["Si", 0.875, 0.125, 0.2166], ["Si", 0.625, 0.875, 0.2166], ["Si", 0.875, 0.625, 0.2166], ["Si", 0.0, 0.25, 0.1733], ["Si", 0.25, 0.0, 0.1733], ["Si", 0.0, 0.75, 0.1733], ["Si", 0.25, 0.5, 0.1733], ["Si", 0.5, 0.25, 0.1733], ["Si", 0.75, 0.0, 0.1733], ["Si", 0.5, 0.75, 0.1733], ["Si", 0.75, 0.5, 0.1733], ["Si", 0.125, 0.125, 0.1299], ["Si", 0.375, 0.375, 0.1299], ["Si", 0.125, 0.625, 0.1299], ["Si", 0.375, 0.875, 0.1299], ["Si", 0.625, 0.125, 0.1299], ["Si", 0.875, 0.375, 0.1299], ["Si", 0.625, 0.625, 0.1299], ["Si", 0.875, 0.875, 0.1299], ["Si", 0.9988, 0.9972, 0.0858], ["Si", 0.2547, 0.2477, 0.085], ["Si", 0.9984, 0.4981, 0.0881], ["Si", 0.2541, 0.7535, 0.0873], ["Si", 0.4937, 0.0026, 0.0837], ["Si", 0.754, 0.2478, 0.0845], ["Si", 0.5093, 0.4916, 0.0869], ["Si", 0.7474, 0.7555, 0.0849], ["Si", 0.118, 0.3692, 0.0456], ["Si", 0.3792, 0.1319, 0.0352], ["Si", 0.1317, 0.8788, 0.0426], ["Si", 0.3866, 0.6252, 0.0486], ["Si", 0.633, 0.3726, 0.0385], ["Si", 0.8704, 0.1128, 0.0403], ["Si", 0.6133, 0.8754, 0.0394], ["Si", 0.8823, 0.628, 0.0445], ["Si", 0.0129, 0.2268, 0.0005], ["Si", 0.2239, 0.0257, 0.9954], ["Si", 0.0397, 0.7203, 0.0029], ["Si", 0.2448, 0.5108, 0.0125], ["Si", 0.5341, 0.234, 0.9897], ["Si", 0.7242, 0.0071, 0.9943], ["Si", 0.5168, 0.7163, 0.9965], ["Si", 0.7428, 0.5269, 0.9999], ["O", 0.4731, 0.3993, 0.7708], ["Al", 0.9109, 0.0985, 0.667], ["O", 0.9644, 0.9831, 0.8346], ["O", 0.2562, 0.9622, 0.9488], ["Al", 0.6565, 0.9093, 0.6855], ["O", 0.0071, 0.7536, 0.9542], ["Al", 0.8693, 0.3806, 0.9253], ["O", 0.7796, 0.003, 0.6691], ["O", 0.4708, 0.2519, 0.8634], ["Al", 0.9712, 0.1036, 0.5616], ["O", 0.9464, 0.2895, 0.9607], ["Al", 0.3877, 0.3779, 0.6886], ["O", 0.4791, 0.4161, 0.5758], ["O", 0.8669, 0.2319, 0.6967], ["O", 0.8395, 0.5323, 0.7024], ["O", 0.4187, 0.6237, 0.5474], ["Al", 0.3588, 0.5259, 0.5941], ["O", 0.1197, 0.4589, 0.8278], ["O", 0.7145, 0.861, 0.8167], ["Al", 0.4785, 0.5569, 0.7628], ["O", 0.6659, 0.6884, 0.8793], ["Al", 0.8142, 0.9855, 0.8095], ["Er", 0.8105, 0.739, 0.9304], ["O", 0.9876, 0.2282, 0.5295], ["O", 0.8915, 0.7393, 0.5215], ["Al", 0.2966, 0.1629, 0.7606], ["Al", 0.9132, 0.3523, 0.5109], ["Al", 0.731, 0.7115, 0.5256], ["O", 0.3576, 0.0436, 0.8681], ["Al", 0.7823, 0.5015, 0.5862], ["O", 0.9863, 0.3733, 0.7613], ["O", 0.454, 0.7202, 0.9483], ["Er", 0.5241, 0.9855, 0.8251], ["Al", 0.0259, 0.824, 0.8439], ["O", 0.8539, 0.9988, 0.5413], ["Al", 0.7034, 0.4608, 0.7925], ["O", 0.3103, 0.4186, 0.6411], ["Er", 0.45, 0.8098, 0.5184], ["O", 0.9076, 0.1198, 0.6121], ["O", 0.9272, 0.7664, 0.7936], ["O", 0.9045, 0.747, 0.8713], ["Al", 0.318, 0.7453, 0.8182], ["O", 0.1231, 0.6345, 0.453], ["O", 0.9166, 0.2531, 0.8277], ["O", 0.4222, 0.6386, 0.6314], ["O", 0.5947, 0.1713, 0.5903], ["Al", 0.991, 0.4839, 0.7166], ["O", 0.3278, 0.4418, 0.9779], ["O", 0.4492, 0.9861, 0.4788], ["Er", 0.2362, 0.4453, 0.7723], ["Al", 0.0632, 0.7333, 0.7653], ["Al", 0.8273, 0.67, 0.6719], ["O", 0.0522, 0.0535, 0.6929], ["O", 0.5294, 0.3302, 0.6667], ["O", 0.7119, 0.0969, 0.8322], ["O", 0.8067, 0.509, 0.9524], ["O", 0.5039, 0.3016, 0.9443], ["Al", 0.0878, 0.7486, 0.6399], ["Al", 0.5287, 0.5118, 0.5331], ["O", 0.6273, 0.5928, 0.7761], ["Al", 0.5124, 0.6616, 0.8946], ["O", 0.0907, 0.5877, 0.7434], ["Al", 0.7581, 0.2421, 0.8473], ["O", 0.1098, 0.0171, 0.5589], ["O", 0.8559, 0.8789, 0.4491], ["O", 0.2196, 0.1838, 0.4691], ["O", 0.3647, 0.3706, 0.4449], ["Al", 0.3365, 0.6623, 0.6784], ["O", 0.0381, 0.964, 0.4775], ["O", 0.8835, 0.0764, 0.7647], ["O", 0.9629, 0.7479, 0.6715], ["O", 0.7399, 0.3053, 0.8999], ["O", 0.098, 0.8738, 0.7388], ["O", 0.1756, 0.8906, 0.642], ["Er", 0.726, 0.3691, 0.6868], ["O", 0.2578, 0.3308, 0.8964], ["O", 0.161, 0.6272, 0.9917], ["O", 0.7435, 0.3372, 0.758], ["O", 0.1418, 0.8656, 0.8834], ["O", 0.6776, 0.5681, 0.5473], ["O", 0.3003, 0.0303, 0.7248], ["O", 0.8334, 0.5292, 0.8182], ["Al", 0.5648, 0.3133, 0.6097], ["O", 0.6271, 0.1345, 0.4501], ["Al", 0.4813, 0.2809, 0.8071], ["O", 0.3519, 0.6073, 0.7921], ["O", 0.4589, 0.1325, 0.7831], ["Al", 0.9618, 0.4253, 0.8222], ["O", 0.632, 0.1211, 0.9792], ["O", 0.119, 0.1294, 0.9838], ["O", 0.6462, 0.6395, 0.9849], ["O", 0.126, 0.1167, 0.7804], ["O", 0.046, 0.4264, 0.6687], ["O", 0.2933, 0.2946, 0.7244], ["O", 0.2744, 0.8094, 0.4753], ["Al", 0.792, 0.7138, 0.8291], ["Er", 0.0547, 0.6011, 0.5384], ["Al", 0.193, 0.9369, 0.6956], ["O", 0.6751, 0.7302, 0.4734], ["O", 0.5645, 0.9392, 0.729], ["Al", 0.1399, 0.441, 0.8827], ["O", 0.5806, 0.9105, 0.6347], ["O", 0.3943, 0.5399, 0.712], ["O", 0.3278, 0.8067, 0.703], ["O", 0.1914, 0.5151, 0.5819], ["Al", 0.0417, 0.128, 0.8298], ["O", 0.3967, 0.8641, 0.7906], ["O", 0.1546, 0.7551, 0.8128], ["Al", 0.4117, 0.9104, 0.7363], ["O", 0.6914, 0.749, 0.6822], ["O", 0.7876, 0.3128, 0.478], ["O", 0.3196, 0.9021, 0.5561], ["O", 0.2951, 0.2687, 0.8092], ["Er", 0.7107, 0.0242, 0.5971], ["O", 0.7109, 0.3891, 0.6158], ["O", 0.535, 0.4988, 0.4791], ["Al", 0.3522, 0.4383, 0.9242], ["Al", 0.1612, 0.4792, 0.6376], ["Al", 0.8783, 0.2462, 0.7531], ["Al", 0.0318, 0.0218, 0.7473], ["Er", 0.2316, 0.0127, 0.5004], ["O", 0.1464, 0.1335, 0.8718], ["O", 0.6419, 0.352, 0.8309], ["O", 0.1881, 0.6329, 0.6578], ["Er", 0.5983, 0.7249, 0.6177], ["O", 0.6369, 0.8159, 0.5536], ["O", 0.9774, 0.4248, 0.8866], ["O", 0.7913, 0.6319, 0.6178], ["O", 0.2311, 0.5526, 0.9077], ["O", 0.4909, 0.495, 0.8983], ["Er", 0.2342, 0.7404, 0.928], ["O", 0.9983, 0.4644, 0.4807], ["O", 0.3862, 0.7393, 0.8698], ["O", 0.0939, 0.7583, 0.5827], ["Al", 0.5732, 0.3468, 0.8936], ["Al", 0.2206, 0.0009, 0.894], ["Al", 0.3074, 0.2063, 0.8627], ["O", 0.9068, 0.4662, 0.554], ["Al", 0.9123, 0.8942, 0.5063], ["Al", 0.1842, 0.8979, 0.5857], ["O", 0.7694, 0.921, 0.9557]]}, "structure_after_r2scan": {"lattice_angstrom": [[10.88, 0.0, 0.0], [0.0, 10.88, 0.0], [0.0, 0.0, 31.396]], "sites_fractional": [["Si", 0.9769, 0.9676, 0.4291], ["Si", 0.266, 0.2615, 0.4305], ["Si", 0.0275, 0.5239, 0.4347], ["Si", 0.2253, 0.7353, 0.4345], ["Si", 0.5171, 0.0352, 0.4366], ["Si", 0.7282, 0.2393, 0.4385], ["Si", 0.4715, 0.4661, 0.4338], ["Si", 0.7491, 0.7738, 0.4304], ["Si", 0.1254, 0.3783, 0.3905], ["Si", 0.3788, 0.1282, 0.3882], ["Si", 0.1215, 0.8672, 0.3869], ["Si", 0.3727, 0.6239, 0.3938], ["Si", 0.6219, 0.3711, 0.391], ["Si", 0.8731, 0.1304, 0.3946], ["Si", 0.6161, 0.8882, 0.3898], ["Si", 0.8714, 0.6252, 0.3938], ["Si", 0.9987, 0.2507, 0.3482], ["Si", 0.2508, 0.9998, 0.3468], ["Si", 0.9938, 0.7434, 0.3456], ["Si", 0.2512, 0.5018, 0.3469], ["Si", 0.5022, 0.2505, 0.345], ["Si", 0.7521, 0.0042, 0.3473], ["Si", 0.4971, 0.7503, 0.3483], ["Si", 0.7487, 0.4989, 0.3484], ["Si", 0.125, 0.125, 0.3032], ["Si", 0.375, 0.375, 0.3032], ["Si", 0.125, 0.625, 0.3032], ["Si", 0.375, 0.875, 0.3032], ["Si", 0.625, 0.125, 0.3032], ["Si", 0.875, 0.375, 0.3032], ["Si", 0.625, 0.625, 0.3032], ["Si", 0.875, 0.875, 0.3032], ["Si", 0.0, 0.0, 0.2599], ["Si", 0.25, 0.25, 0.2599], ["Si", 0.0, 0.5, 0.2599], ["Si", 0.25, 0.75, 0.2599], ["Si", 0.5, 0.0, 0.2599], ["Si", 0.75, 0.25, 0.2599], ["Si", 0.5, 0.5, 0.2599], ["Si", 0.75, 0.75, 0.2599], ["Si", 0.125, 0.375, 0.2166], ["Si", 0.375, 0.125, 0.2166], ["Si", 0.125, 0.875, 0.2166], ["Si", 0.375, 0.625, 0.2166], ["Si", 0.625, 0.375, 0.2166], ["Si", 0.875, 0.125, 0.2166], ["Si", 0.625, 0.875, 0.2166], ["Si", 0.875, 0.625, 0.2166], ["Si", 0.0, 0.25, 0.1733], ["Si", 0.25, 0.0, 0.1733], ["Si", 0.0, 0.75, 0.1733], ["Si", 0.25, 0.5, 0.1733], ["Si", 0.5, 0.25, 0.1733], ["Si", 0.75, 0.0, 0.1733], ["Si", 0.5, 0.75, 0.1733], ["Si", 0.75, 0.5, 0.1733], ["Si", 0.125, 0.125, 0.1299], ["Si", 0.375, 0.375, 0.1299], ["Si", 0.125, 0.625, 0.1299], ["Si", 0.375, 0.875, 0.1299], ["Si", 0.625, 0.125, 0.1299], ["Si", 0.875, 0.375, 0.1299], ["Si", 0.625, 0.625, 0.1299], ["Si", 0.875, 0.875, 0.1299], ["Si", 0.9989, 0.998, 0.0862], ["Si", 0.2529, 0.249, 0.0847], ["Si", 0.9986, 0.498, 0.0878], ["Si", 0.2532, 0.754, 0.0874], ["Si", 0.4928, 0.0025, 0.0843], ["Si", 0.7545, 0.247, 0.0849], ["Si", 0.5088, 0.4919, 0.0871], ["Si", 0.7466, 0.7546, 0.0856], ["Si", 0.1157, 0.3697, 0.0443], ["Si", 0.3776, 0.131, 0.0355], ["Si", 0.1299, 0.8792, 0.0427], ["Si", 0.3835, 0.6237, 0.049], ["Si", 0.6326, 0.3713, 0.0392], ["Si", 0.87, 0.1116, 0.0408], ["Si", 0.611, 0.8721, 0.041], ["Si", 0.8799, 0.6285, 0.0447], ["Si", 0.008, 0.2275, 1.0], ["Si", 0.2205, 0.0273, 0.9956], ["Si", 0.036, 0.7227, 0.0029], ["Si", 0.2418, 0.513, 0.0115], ["Si", 0.5369, 0.2284, 0.992], ["Si", 0.7246, 0.0006, 0.9966], ["Si", 0.5125, 0.7162, 0.9976], ["Si", 0.7392, 0.5277, 0.0007], ["O", 0.4522, 0.4086, 0.7736], ["Al", 0.9039, 0.1001, 0.6667], ["O", 0.9536, 0.9888, 0.8349], ["O", 0.2519, 0.9647, 0.9487], ["Al", 0.6479, 0.9129, 0.6846], ["O", 0.0028, 0.7545, 0.9539], ["Al", 0.8611, 0.3817, 0.9251], ["O", 0.7725, 0.0053, 0.6689], ["O", 0.4591, 0.2643, 0.8639], ["Al", 0.9682, 0.1037, 0.5614], ["O", 0.938, 0.287, 0.96], ["Al", 0.3816, 0.3842, 0.6883], ["O", 0.4761, 0.4195, 0.5762], ["O", 0.8585, 0.2346, 0.6953], ["O", 0.8335, 0.5357, 0.7011], ["O", 0.4178, 0.6278, 0.5478], ["Al", 0.3558, 0.5315, 0.5939], ["O", 0.1087, 0.4639, 0.826], ["O", 0.7045, 0.866, 0.8175], ["Al", 0.4676, 0.5638, 0.7628], ["O", 0.6602, 0.6924, 0.8809], ["Al", 0.8027, 0.9914, 0.81], ["Er", 0.8078, 0.736, 0.9316], ["O", 0.9812, 0.2318, 0.5311], ["O", 0.8889, 0.7387, 0.522], ["Al", 0.2865, 0.1697, 0.7606], ["Al", 0.9095, 0.356, 0.5114], ["Al", 0.7275, 0.7117, 0.5252], ["O", 0.3507, 0.0527, 0.8686], ["Al", 0.7784, 0.5046, 0.5857], ["O", 0.9745, 0.3762, 0.7604], ["O", 0.4477, 0.7242, 0.9495], ["Er", 0.5124, 0.9957, 0.8263], ["Al", 0.0168, 0.8303, 0.8447], ["O", 0.8513, 0.9974, 0.5418], ["Al", 0.6962, 0.4657, 0.7905], ["O", 0.3059, 0.4251, 0.6406], ["Er", 0.4465, 0.8123, 0.5187], ["O", 0.9031, 0.117, 0.6119], ["O", 0.9195, 0.7701, 0.795], ["O", 0.8965, 0.7526, 0.8726], ["Al", 0.3102, 0.7523, 0.8192], ["O", 0.1211, 0.6351, 0.4542], ["O", 0.9062, 0.257, 0.8274], ["O", 0.4181, 0.645, 0.6317], ["O", 0.594, 0.1731, 0.5934], ["Al", 0.9851, 0.4879, 0.7161], ["O", 0.3206, 0.4492, 0.9747], ["O", 0.446, 0.9833, 0.4785], ["Er", 0.2327, 0.4495, 0.7728], ["Al", 0.0555, 0.7359, 0.7666], ["Al", 0.8186, 0.674, 0.671], ["O", 0.0433, 0.0552, 0.6932], ["O", 0.5262, 0.3405, 0.6672], ["O", 0.7001, 0.1015, 0.8332], ["O", 0.8036, 0.5105, 0.9532], ["O", 0.5082, 0.2942, 0.9469], ["Al", 0.0813, 0.7528, 0.6386], ["Al", 0.5253, 0.5139, 0.5329], ["O", 0.6176, 0.5954, 0.7742], ["Al", 0.5056, 0.6683, 0.896], ["O", 0.0832, 0.5905, 0.7443], ["Al", 0.7474, 0.248, 0.8468], ["O", 0.1094, 0.0207, 0.5585], ["O", 0.8551, 0.8795, 0.4492], ["O", 0.2185, 0.179, 0.4693], ["O", 0.3626, 0.3683, 0.4463], ["Al", 0.3296, 0.6682, 0.6781], ["O", 0.0375, 0.9631, 0.4782], ["O", 0.8717, 0.0802, 0.7644], ["O", 0.9541, 0.7517, 0.669], ["O", 0.729, 0.3133, 0.8989], ["O", 0.0877, 0.8759, 0.7392], ["O", 0.1698, 0.8941, 0.642], ["Er", 0.7226, 0.3739, 0.6853], ["O", 0.2451, 0.3428, 0.8945], ["O", 0.1579, 0.6309, 0.9918], ["O", 0.7337, 0.3425, 0.7552], ["O", 0.1332, 0.8723, 0.8843], ["O", 0.6759, 0.5667, 0.5458], ["O", 0.2904, 0.0343, 0.726], ["O", 0.8242, 0.5325, 0.8173], ["Al", 0.5621, 0.3175, 0.6104], ["O", 0.6251, 0.1335, 0.4517], ["Al", 0.4781, 0.288, 0.8077], ["O", 0.3414, 0.6158, 0.7921], ["O", 0.4513, 0.1393, 0.7841], ["Al", 0.9521, 0.4281, 0.8198], ["O", 0.6332, 0.1147, 0.9816], ["O", 0.1163, 0.1314, 0.9835], ["O", 0.64, 0.6374, 0.9855], ["O", 0.1137, 0.1203, 0.7803], ["O", 0.0424, 0.4314, 0.6685], ["O", 0.2858, 0.301, 0.7241], ["O", 0.2729, 0.808, 0.4764], ["Al", 0.7838, 0.721, 0.8307], ["Er", 0.051, 0.6033, 0.5375], ["Al", 0.1841, 0.9393, 0.6961], ["O", 0.6744, 0.7325, 0.473], ["O", 0.5546, 0.9435, 0.7275], ["Al", 0.1248, 0.4502, 0.881], ["O", 0.5769, 0.9142, 0.6331], ["O", 0.3858, 0.5453, 0.7119], ["O", 0.3191, 0.8113, 0.704], ["O", 0.1873, 0.521, 0.5811], ["Al", 0.0318, 0.1333, 0.8298], ["O", 0.3899, 0.8725, 0.7921], ["O", 0.1466, 0.7625, 0.8139], ["Al", 0.4031, 0.9158, 0.7371], ["O", 0.6826, 0.7525, 0.6814], ["O", 0.7845, 0.3129, 0.4786], ["O", 0.3182, 0.904, 0.556], ["O", 0.2806, 0.2718, 0.8087], ["Er", 0.7089, 0.0262, 0.5975], ["O", 0.7092, 0.3912, 0.6154], ["O", 0.5296, 0.5024, 0.479], ["Al", 0.333, 0.4568, 0.9208], ["Al", 0.1563, 0.4838, 0.6367], ["Al", 0.8673, 0.2492, 0.7515], ["Al", 0.0209, 0.0239, 0.7475], ["Er", 0.2304, 0.0094, 0.5002], ["O", 0.1378, 0.1388, 0.8717], ["O", 0.6337, 0.3535, 0.8274], ["O", 0.1819, 0.6381, 0.6572], ["Er", 0.5921, 0.7304, 0.6171], ["O", 0.6313, 0.814, 0.5534], ["O", 0.9653, 0.4287, 0.8857], ["O", 0.7793, 0.6348, 0.6175], ["O", 0.2135, 0.5658, 0.9055], ["O", 0.4809, 0.5005, 0.8999], ["Er", 0.2254, 0.7498, 0.9283], ["O", 0.9952, 0.4667, 0.4813], ["O", 0.3775, 0.7447, 0.8712], ["O", 0.0905, 0.7621, 0.5816], ["Al", 0.5609, 0.3496, 0.8974], ["Al", 0.2135, 0.0075, 0.8942], ["Al", 0.2965, 0.2153, 0.8622], ["O", 0.9066, 0.4721, 0.5547], ["Al", 0.9106, 0.8934, 0.5067], ["Al", 0.1823, 0.9012, 0.5855], ["O", 0.7673, 0.9128, 0.9579]]}, "definitions": "The barrier for holes is the channel's valence edge less the insulator's, and that for electrons is the insulator's conduction edge less the channel's. By our own rule, the glass's valence edge passes over one filled level for every 20 anions, which in oxides usually puts it 0.2 to 0.7 eV under the highest, and with nitrogen can put it further. Its conduction edge passes over up to as many empty levels that are spread over fewer than ten atoms.", "run_times": ["r²SCAN and HSE06 on the channel's crystal in our DFT code (8 atoms): 26 s on 16 vCPUs (Intel Xeon).", "melt, quench and vibrations of the glass with PET-MAD, 6 runs (115 atoms): 2,138 to 3,420 s each on 4 vCPUs (AMD EPYC).", "r²SCAN relaxation of the glass in our DFT code, 6 runs (115 atoms): 118 to 234 s each on 16 vCPUs (AMD EPYC, Intel Xeon).", "levels of the glass in our DFT code, once with HSE06 and twice with dielectric-dependent PBE0, 6 runs (115 atoms): 159 to 412 s each on 16 vCPUs (AMD EPYC, Intel Xeon).", "melt and quench of the insulator on the channel with PET-MAD, 10 runs (229 atoms): 986 to 1,434 s each on 16 vCPUs (AMD EPYC).", "r²SCAN relaxation of the stack in our DFT code, 10 runs (229 atoms): 98 to 187 s each on 16 vCPUs (AMD EPYC, Intel Xeon)."]}